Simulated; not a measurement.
{"formula": "Hf3FeN", "space_group": "Cmcm", "property": "electric field gradients and quadrupole couplings", "method": {"name": "r²SCAN", "program": "dft", "known_error": "In our tests on 74 crystals, none a known magnet or with a U, 83 quadrupole couplings lay typically 10% from the measured ones, but small ones can be far off, and in four salts with nearly degenerate d orbitals Fe's Mössbauer splittings were mostly 1.6 to 3 times too large."}, "notes": ["The gradients are for atoms at rest. Vzz is the tensor's principal value of largest size. A coupling is the size of eQVzz/h, for the isotope's tabulated quadrupole moment Q (Stone, IAEA, INDC(NDS)-0833, 2021). A site's number counts its element's sites in the structure's order.", "Spin–orbit coupling is left out, which can move the gradients at and beside Hf. In our tests it moved some heavy elements' by next to nothing, and Bi's in Bi₂Se₃ by over half.", "The gradients are those of the magnetic state, whose order, uneven filling of the orbitals or slight distortion can give a site a gradient or an asymmetry that the structure's symmetry forbids. Where it makes a site's atoms differ, the largest is given. An NQR line leaves out the hyperfine field of that order, which would split it.", "The remaining notes are on the crystal's structure and ground state.", "r²SCAN can give a metal moments that are too large, or that the real one lacks, and can choose the wrong order."], "caution": "Some of these results are doubtful; see the notes after them.", "values": {"sites": {"Hf1": {"Vzz_1e21_V_per_m2": 19.0, "asymmetry": 0.59, "isotope": "177Hf", "quadrupole_coupling_size_MHz": 1551, "highest_NQR_line_MHz": 320}, "Hf2": {"Vzz_1e21_V_per_m2": 9.97, "asymmetry": 0.29, "isotope": "177Hf", "quadrupole_coupling_size_MHz": 813, "highest_NQR_line_MHz": 173}, "Fe": {"Vzz_1e21_V_per_m2": -4.42, "asymmetry": 0.86}, "N": {"Vzz_1e21_V_per_m2": 0.83, "asymmetry": 0.36, "Vzz_axis": "along a", "isotope": "14N", "quadrupole_coupling_size_MHz": 0.413, "highest_NQR_line_MHz": 0.346}}}, "structure": {"cell": {"a": 3.265, "b": 11.15, "c": 8.572}, "sites": [["Hf", "4c", 0, 0.0616, 0.25], ["Hf", "8f", 0, 0.3657, 0.0616], ["Fe", "4c", 0, 0.7428, 0.25], ["N", "4a", 0, 0, 0]], "relaxed_in": "r²SCAN", "starting_structure": "a calculated one, made by putting other elements into a structure from the Materials Project or the Crystallography Open Database and relaxing it with the learned potential PET-OMat"}, "ground_state": {"method": "r²SCAN", "program": "dft", "energy_above_hull_meV_per_atom": 32, "magnetic_order": "antiferromagnetic"}, "notes_on_the_results": {"notes": ["By Löwdin's projections, N's p orbital along the axis of Vzz holds 1.40 electrons, and the two across it 1.42 each on average. These counts move charge from anions to cations, so they compare only between sites with like neighbours, and to about 0.03 electron. In our tests an imbalance of under 0.2 electron followed the gradient poorly.", "At Hf1, Hf2 and Fe, a coarser mesh of k-points may change the gradient by up to a quarter, or by 0.04 × 10²¹ V/m² where it is small.", "Where the asymmetry is near 1, Vzz's sign and axis say little."]}, "run_times": {"this_property": ["r²SCAN single point with electric field gradients, 2 runs (10 atoms, spin-polarised): 2.4 min (1,176 k-points) and 5.2 min (2,880 k-points) on 16 vCPUs (AMD EPYC).", "r²SCAN single point (10 atoms, 600 k-points, spin-polarised): 1.8 min on 16 vCPUs (AMD EPYC).", "Together these used 2.5 vCPU-hours."]}}